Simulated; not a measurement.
{"formula": "Sr3Ga2Si4", "space_group": "C2/m", "property": "optical response and colour of a metal", "method": {"name": "r²SCAN", "program": "dft", "known_error": "In our tests on 21 metals, its reflectance near 633 nm missed the measured one by 4 percentage points in the median, but by 19 to 28 in copper, TiN and AuAl₂, and in an earlier test by 38 in VN."}, "notes": ["The spectrum is that of independent particles, without local fields or spin–orbit coupling. The free electrons' damping isn't calculated, but taken as 0.1 eV. The transitions between bands are smeared by 0.1 eV, and their lifetimes, which would smooth peaks and dips, are left out.", "A reflectance is a flat surface's at normal incidence, and the colour is that of its mirror reflection in daylight. They and ε are means over polarisations. The film is free-standing and has that mean ε, and the sunlight is AM1.5G. The sphere is far smaller than the wavelength, and a value for a range is a mean over photon energy."], "caution": "Some of these results are doubtful; see the notes after them.", "values": {"unscreened_plasma_energy_of_free_electrons_eV": null, "polarisation_of_plasmon_and_onset": "none, as they are those of the mean ε", "lowest_plasmon_eV": null, "interband_onset_eV": null, "reflectance_percent": {"450 nm": 49, "550 nm": 48, "633 nm": 46, "650 nm": 46}, "permittivity_at_633_nm": {"ε1": 13, "ε2": 16}, "interband_ε2": {"0.5 eV": 20, "0.75 eV": 10, "1 eV": 13, "1.25 eV": 17, "1.5 eV": 16, "2 eV": 16, "3 eV": 23, "5 eV": 6.9}, "colour_CIELAB": {"L*": 74, "a*": 0, "b*": -2, "C*": 2}, "sunlight_absorbed_by_an_opaque_piece_percent": 53, "daylight_through_a_10_nm_film_percent": 24, "width_of_hyperbolic_range_eV": 0.0, "absorption_of_a_small_sphere_in_water_um2_per_um3": {"400 to 700 nm": 9.3, "700 to 1350 nm": 3.5}, "mean_interband_ε2_from_800_to_2500_nm": 14}, "structure": {"cell": {"a": 12.399, "b": 4.102, "c": 8.802, "beta": 108.84}, "sites": [["Sr", "2a", 0, 0, 0], ["Sr", "4i", 0.3937, 0, 0.3175], ["Ga", "4i", 0.2984, 0, 0.6663], ["Si", "4i", 0.1133, 0, 0.3925], ["Si", "4i", 0.2831, 0, 0.9494]], "relaxed_in": "r²SCAN", "starting_structure": "a calculated one from the Alexandria database"}, "ground_state": {"method": "r²SCAN", "program": "dft", "energy_above_hull_meV_per_atom": 76, "magnetic_order": "none"}, "notes_on_the_results": {"notes": ["In this method it is a semimetal, whose few free carriers depend on how the Fermi level is smeared. Their plasma energy comes out about 1.4 eV (1.6 along b, 1.6 at 32° from c and 1.0 at 51° from a), which is too rough to count as a value, and the plasmon gets none either.", "Up to 8 eV, the mean ε₂ of the transitions between bands has a local peak of 23 at 3.0 eV. It is already over 1 at 0.3 eV, the lowest energy that is looked at, so no onset is given.", "At 633 nm, depending on the polarisation, the reflectance runs from 42 to 49%, a contrast of 7 points.", "The absorption of a small sphere of it in water has no strong, clear peak between 0.5 and 5 eV, but rises to 72 μm² per μm³ by 5 eV. The sphere's plasmon needs ε₁ near −3.5 and a small ε₂.", "From 3.09 eV to 3.55 eV, ε₁ is negative for one polarisation and positive for another, and that is the widest of several such stretches. But to count as hyperbolic it has to be larger in size than ε₂ in both, and no such range is 0.05 eV wide. Within that stretch it comes nearest at 3.32 eV, where ε is −5.1 + 25i along b and 2.7 + 15i nearly perpendicular to the bc plane."]}, "run_times": {"this_property": ["r²SCAN single point with independent-particle optics (9 atoms, 288 k-points, 112 bands, k·p interpolation between the k-points): 99 s on 4 vCPUs (AMD EPYC)."]}}